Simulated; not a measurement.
{"formula": "LaYMn4Si4", "space_group": "P4/mmm", "property": "magnetic moments under pressure", "method": {"name": "r²SCAN, from cells of slightly less and more volume with the shape and atoms relaxed, at 0 K", "program": "dft", "known_error": "In our tests of r²SCAN on three strongly magnetic metals, the net moment's fall with pressure was within 12% of the measured one in two of them, but three times too small in YFe₂, and in 29 crystals whose d ln m/d ln V was 1 or more, another meta-GGA found no magnetic order in half, and typically differed by a factor of two in the rest."}, "notes": ["r²SCAN can give V, Cr or Mn moments that are too large, or that the real metal lacks, and may then make it far too soft. In one test, on ten metals in which a third or more of the atoms were of those elements and had at least 1 μB, three bulk moduli were 24 to 43% below the measured ones, and the rest within 18%.", "The remaining notes are on the crystal's structure and ground state.", "r²SCAN can give a metal moments that are too large, or that the real one lacks, and can choose the wrong order.", "r²SCAN's large moments on Mn made several metals' volumes over 5% too large in our tests."], "structure": {"cell": {"a": 4.09, "c": 10.56}, "sites": [["La", "1a", 0, 0, 0], ["Y", "1d", 0.5, 0.5, 0.5], ["Mn", "4i", 0, 0.5, 0.2571], ["Si", "2g", 0, 0, 0.3867], ["Si", "2h", 0.5, 0.5, 0.1218]], "relaxed_in": "r²SCAN", "starting_structure": "a calculated one from the Materials Project"}, "values": {"log_moment_slope_with_log_volume": 0.8, "hydrostatic_bulk_modulus_GPa": 88.5}, "ground_state": {"method": "r²SCAN", "program": "dft", "energy_above_hull_meV_per_atom": 4, "magnetic_order": "antiferromagnetic"}, "notes_on_the_results": {"notes": ["With 2% less and more volume (steps of 0.02 in ln V), and the shape and atoms relaxed, in the same magnetic order, the pressure changes by +1.84 and −1.70 GPa, which is a bulk modulus of 88.5 GPa. Each 1% of volume changes a by 0.34% and c by 0.33%.", "The integral of the spin density's size, which is 1.58 μB per atom, changes by −1.64% when squeezed and by +1.56% when stretched, so d ln m/d ln V is 0.80."]}, "run_times": {"this_property": ["r²SCAN relaxation in a fixed cell, 5 runs (20 atoms, 288 k-points, spin-polarised): from 28 s (2 steps) to 53 s (4 steps) on 16 vCPUs (AMD EPYC), summing to 3.4 min."]}}